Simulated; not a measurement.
{"series": "SiH3Br* → SiH3* + Br*, on the clean faces of conductors", "what_changes": "the face", "about": "These values are gathered from the members' own records, and the series may have further members that aren't given here. A pair of members is compared in the methods that have both. The methods disagree on it if two put it in opposite orders, each by more than any stated margin, and it's otherwise too close to tell if one is within that margin. Signs are counted likewise. A percentage is null where the mean size is within the margin. Agreement between methods doesn't show that they're right.", "quantities": [{"quantity": "the reaction's energy, in eV", "methods_and_checks": ["Plane-wave PAW DFT. rev-vdW-DF2 made the structures and vibrations, from starts that learned potentials proposed, and r²SCAN+rVV10, optB88-vdW and RPBE are single points on those structures. optB88-vdW is close kin to rev-vdW-DF2, so their agreement shows little, and RPBE has no dispersion, so it binds large fragments too weakly. A star marks what is adsorbed. Each fragment is alone in its cell on a clean face, where a film that grows is crowded and rough. Energies are electronic, with no zero-point energy unless they say so. Against 9 binding energies of H, O and small molecules on Ru, Rh and Ir, derived from measurements, the mean absolute error was 0.33 eV (29% of the mean size) in rev-vdW-DF2, 0.49 (43%) in r²SCAN+rVV10, 0.33 (29%) in optB88-vdW and 0.29 (25%) in RPBE. In rev-vdW-DF2, all of them were too strong. RPBE's error is mostly that of NH₃ and two alkanes, which it binds too weakly or not at all. In rev-vdW-DF2, 7 differences between them of over 0.2 eV (0.61 on average) were 25% off, and 100% had the right sign. So rev-vdW-DF2 missed our pass mark (0.2 eV and 25%, with differences under 50% off and 85% right in sign). Trends between faces are barely tested. No measured case had a halogen, a precursor or a large ligand, or was on Mo or a compound."], "members": [{"member": "C49-TiSi₂(021)", "note": "SiH3Br* is taken as it lands from the gas, with no full bond from its Si to the slab. A form with one may be much lower, and may be the one in which it lands on another face.", "rev-vdW-DF2": -1.49, "r²SCAN+rVV10": -1.66, "optB88-vdW": -1.42, "RPBE": -1.22}, {"member": "C54-TiSi₂(111)", "note": "SiH3Br* is taken as it lands from the gas, with no full bond from its Si to the slab. A form with one may be much lower, and may be the one in which it lands on another face. SiH3Br* has a pose 0.31 eV lower in rev-vdW-DF2 that counts as broken, though its Si–H distance is only 2.02 Å, so its energy depends on where a bond is taken to end.", "rev-vdW-DF2": -0.53, "r²SCAN+rVV10": -0.55, "optB88-vdW": -0.41, "RPBE": -0.27}, {"member": "C54-TiSi₂(131)", "rev-vdW-DF2": -1.11, "r²SCAN+rVV10": -1.26, "optB88-vdW": -1.11, "RPBE": -1.18}, {"member": "HfSi(210)", "rev-vdW-DF2": -0.34, "r²SCAN+rVV10": -0.37, "optB88-vdW": -0.39, "RPBE": -0.43}, {"member": "Mo(110)", "rev-vdW-DF2": -1.2, "r²SCAN+rVV10": -1.26, "optB88-vdW": -1.22, "RPBE": -0.95}, {"member": "Mo(111)", "rev-vdW-DF2": -2.17, "r²SCAN+rVV10": -2.49, "optB88-vdW": -2.04, "RPBE": -2.06}, {"member": "Mo₃Si(110)", "rev-vdW-DF2": -0.06, "r²SCAN+rVV10": -0.07, "optB88-vdW": -0.03, "RPBE": 0.08}, {"member": "Mo₅Si₃(110)", "rev-vdW-DF2": -1.02, "r²SCAN+rVV10": -1.0, "optB88-vdW": -1.09, "RPBE": -0.88}, {"member": "NbSi₂(10-12)", "rev-vdW-DF2": -0.74, "r²SCAN+rVV10": -0.86, "optB88-vdW": -0.84, "RPBE": -0.64}, {"member": "ScSi(010)", "rev-vdW-DF2": -1.2, "r²SCAN+rVV10": -1.32, "optB88-vdW": -1.29, "RPBE": -1.4}, {"member": "TaSi₂(10-12)", "note": "SiH3Br* is taken as it lands from the gas, with no full bond from its Si to the slab. A form with one may be much lower, and may be the one in which it lands on another face.", "rev-vdW-DF2": -1.27, "r²SCAN+rVV10": -1.44, "optB88-vdW": -1.14, "RPBE": -0.87}, {"member": "TiSi(210)", "rev-vdW-DF2": -0.17, "r²SCAN+rVV10": -0.19, "optB88-vdW": -0.23, "RPBE": -0.24}, {"member": "W(110)", "rev-vdW-DF2": -1.03, "r²SCAN+rVV10": -1.1, "optB88-vdW": -1.03, "RPBE": -0.78}, {"member": "ZrSi₂(021)", "note": "SiH3Br* is taken as it lands from the gas, with no full bond from its Si to the slab. A form with one may be much lower, and may be the one in which it lands on another face.", "rev-vdW-DF2": -1.67, "r²SCAN+rVV10": -1.84, "optB88-vdW": -1.6, "RPBE": -1.37}, {"member": "hexagonal MoSi₂(10-11)", "note": "SiH3Br* is taken as it lands from the gas, with no full bond from its Si to the slab. A form with one may be much lower, and may be the one in which it lands on another face. Br* moves an atom of the slab by 0.8 Å, so it doesn't simply lie on the face as that was cut.", "rev-vdW-DF2": -1.11, "r²SCAN+rVV10": -1.35, "optB88-vdW": -0.97, "RPBE": -0.69}, {"member": "tetragonal MoSi₂(110)", "rev-vdW-DF2": -0.12, "r²SCAN+rVV10": -0.13, "optB88-vdW": -0.16, "RPBE": -0.17}, {"member": "tetragonal MoSi₂(112)", "note": "SiH3Br* is taken as it lands from the gas, with no full bond from its Si to the slab. A form with one may be much lower, and may be the one in which it lands on another face.", "rev-vdW-DF2": -1.21, "r²SCAN+rVV10": -1.34, "optB88-vdW": -1.22, "RPBE": -1.27}, {"member": "tetragonal WSi₂(112)", "note": "SiH3Br* is taken as it lands from the gas, with no full bond from its Si to the slab. A form with one may be much lower, and may be the one in which it lands on another face.", "rev-vdW-DF2": -1.3, "r²SCAN+rVV10": -1.44, "optB88-vdW": -1.29, "RPBE": -1.35}], "agreement": {"margin": 0.05, "all methods but RPBE": {"on_each_member's_sign": {"agree": 17, "disagree": 0, "too_close_to_tell": 1}, "on_each_pair's_order": {"agree": 132, "disagree": 8, "too_close_to_tell": 13}}, "all methods": {"on_each_member's_sign": {"agree": 17, "disagree": 1}, "on_each_pair's_order": {"agree": 124, "disagree": 13, "too_close_to_tell": 16}}, "r²SCAN+rVV10 against rev-vdW-DF2": {"on_each_member's_sign": {"agree": 18, "disagree": 0}, "on_each_pair's_order": {"agree": 142, "disagree": 1, "too_close_to_tell": 10}, "mean_difference": -0.107, "mean_absolute_difference_as_percent_of_the_mean_size": 11.1, "mean_absolute_difference_in_changes_between_members_as_percent_of_their_mean_size": 16.0}, "optB88-vdW against rev-vdW-DF2": {"on_each_member's_sign": {"agree": 17, "disagree": 0, "too_close_to_tell": 1}, "on_each_pair's_order": {"agree": 136, "disagree": 5, "too_close_to_tell": 12}, "mean_difference": 0.0144, "mean_absolute_difference_as_percent_of_the_mean_size": 6.4, "mean_absolute_difference_in_changes_between_members_as_percent_of_their_mean_size": 14.4}, "RPBE against rev-vdW-DF2": {"on_each_member's_sign": {"agree": 17, "disagree": 1}, "on_each_pair's_order": {"agree": 128, "disagree": 10, "too_close_to_tell": 15}, "mean_difference": 0.114, "mean_absolute_difference_as_percent_of_the_mean_size": 18.2, "mean_absolute_difference_in_changes_between_members_as_percent_of_their_mean_size": 33.7}}}, {"quantity": "the barrier, as the rise from the reactants to the highest of them, the top and the products, in eV", "methods_and_checks": ["Plane-wave PAW DFT. rev-vdW-DF2 made the structures and vibrations, from starts that learned potentials proposed, and r²SCAN+rVV10, optB88-vdW and RPBE are single points on those structures. optB88-vdW is close kin to rev-vdW-DF2, so their agreement shows little, and RPBE has no dispersion, so it binds large fragments too weakly. A star marks what is adsorbed. Each fragment is alone in its cell on a clean face, where a film that grows is crowded and rough. Energies are electronic, with no zero-point energy unless they say so. Against 15 barriers of small molecules on Ru, Rh, Ir and NiAl, derived from measurements (three are those of functionals that match molecular beams, one of them RPBE), the mean absolute error was 0.41 eV (46% of the mean size) in rev-vdW-DF2, 0.50 (55%) in r²SCAN+rVV10, 0.35 (39%) in optB88-vdW and 0.16 (18%) in RPBE. On average rev-vdW-DF2 put the 7 from the gas 0.56 eV (77%) too low, the 5 splittings on the surface 0.29 eV (31%) too low and the 3 recombinations 0.28 eV (22%) too high. In rev-vdW-DF2, 29 differences between them of over 0.2 eV (0.87 on average) were 58% off, and 86% had the right sign. So rev-vdW-DF2 missed our pass mark (0.2 eV and 25%, with differences under 50% off and 85% right in sign). RPBE met it. Trends between faces are barely tested. No measured case had a halogen, a precursor or a large ligand, or was on Mo or a silicide."]}]}